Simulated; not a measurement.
{"formula": "RhPt2Au", "space_group": "P4/mmm", "property": "magnetic ordering temperature, exchange couplings and magnons", "method": {"name": "r²SCAN linear response, with a classical Monte Carlo", "program": "The DFT code and UppASD 6.0.2"}, "notes": ["The spins are turned slightly, with all the electrons free to relax, and the energy is mapped on E = −Σ J e·e over pairs of unit vectors, so a positive J favours parallel spins.", "The Curie–Weiss temperature is much rougher than an ordering temperature, and can have the wrong sign where couplings compete.", "A coupling's neighbours are the number of such pairs that an atom of its first site has, on average.", "The values leave out spin–orbit coupling.", "The remaining notes are on the crystal's structure and ground state.", "The magnetic orders were compared without spin–orbit coupling, which is strong on Rh, and can change which is lowest.", "r²SCAN can give a metal moments that are too large, or that the real one lacks, and can choose the wrong order."], "caution": "Some of these results are doubtful; see the notes after them.", "values": {"curie_temperature_K": 502, "mean_field_temperature_K": 785, "curie_weiss_temperature_K": 700, "model_keeps_the_order": true, "magnon_bandwidth_meV": 920, "mean_spins_with_what_they_induce_μB": {"Rh": 1.2, "Pt": 0.36}, "chief_couplings": [{"pair": "Rh–Pt", "distance_Å": 2.73, "neighbours": 8, "J_meV": 20.8}, {"pair": "Rh–Pt", "distance_Å": 4.79, "neighbours": 16, "J_meV": 2.4}, {"pair": "Rh–Pt", "distance_Å": 7.55, "neighbours": 16, "J_meV": 0.5}, {"pair": "Rh–Rh", "distance_Å": 2.79, "neighbours": 4, "J_meV": 23.9}, {"pair": "Rh–Rh", "distance_Å": 3.94, "neighbours": 4, "J_meV": 2.7}, {"pair": "Rh–Rh", "distance_Å": 8.01, "neighbours": 2, "J_meV": 3.3}, {"pair": "Pt–Pt", "distance_Å": 2.79, "neighbours": 4, "J_meV": 6.9}, {"pair": "Pt–Pt", "distance_Å": 3.77, "neighbours": 1, "J_meV": -2.6}, {"pair": "Pt–Pt", "distance_Å": 3.94, "neighbours": 4, "J_meV": -1.2}]}, "structure": {"cell": {"a": 2.787, "c": 8.013}, "sites": [["Rh", "1a", 0, 0, 0], ["Pt", "2h", 0.5, 0.5, 0.2354], ["Au", "1b", 0, 0, 0.5]], "relaxed_in": "r²SCAN", "starting_structure": "a calculated one from the Alexandria database"}, "ground_state": {"method": "r²SCAN", "program": "dft", "energy_above_hull_meV_per_atom": 35, "magnetic_order": "ferromagnetic"}, "notes_on_the_results": {"notes": ["In this calculation it is a metal.", "All of one atom's couplings add up to: Rh +289, Pt +128 meV. The model fades them out between 12 and 24 Å, and each sum is of the faded ones, though the chief couplings are given whole.", "In the model this order is stable against every small turn, so no spiral, canting or other order lies lower.", "Pairs with the small moments of Pt carry 76% of the couplings. Such moments change their size as they turn, which the model leaves out, so the temperatures are rough.", "The magnons are from linear spin-wave theory without anisotropy, and the stiffness D of ħω = Dq² is 238 meV Å², the geometric mean of three principal values that run from 150 to 580. That is an exchange stiffness A of 3.0 pJ/m. But the long waves depend too much on distant couplings for that to be given as a value. The higher magnons would be broadened by the electrons' spin flips.", "The response is on a k-mesh of 1,350 points, with a smearing of 0.1 eV.", "A metal's distant couplings converge slowly. In our test on 142 metals of up to 16 atoms, by the force theorem, a k-mesh 1.5 times as fine, with the couplings faded out by 36 Å, changed the mean-field temperature by a median 1%. It changed those stiffnesses and magnon speeds that we would give as values by a median 3%, and one in ten by over 14%, and it reversed the order's stability against small turns in 9 of the metals."]}, "run_times": {"this_property": ["r²SCAN single point (4 atoms, 256 k-points, spin-polarised, light settings): 11 s on 4 vCPUs (Intel Xeon).", "r²SCAN single point with exchange couplings (4 atoms, 1,350 k-points, spin-polarised): 13 min on 4 vCPUs (Intel Xeon).", "UppASD, classical Heisenberg Monte Carlo temperature scan with the model's ground state and spin waves (3 spins and 4,212 couplings per cell, supercells of some thousands of spins): 14 min on 4 vCPUs (Intel Xeon).", "Together these used 1.8 vCPU-hours."]}}